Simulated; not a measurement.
{"formula": "ZrCoSb", "space_group": "F-43m", "property": "sound speeds, the Debye temperature, and rough estimates of the thermal conductivity", "method": {"name": "Christoffel's equation for sound, starting from the crystal as relaxed in vdW-DF3-opt2", "program": "VASP 6.6.1", "run_in": "vdW-DF3-opt2", "by_quantity": ["Debye temperature, longitudinal speed of sound, transverse speed of sound: vdW-DF3-opt2, from the elastic constants"], "in_general": "The elastic constants, from strained cells in the ground state's own method, give the speeds and the Debye temperature. Cahill's model gives the conductivity of a glass, and Slack's formula a rough one for the crystal, with no scattering calculated and the anharmonicity guessed from Poisson's ratio. In our test on 51 measured crystals, with r²SCAN's elastic constants, Slack's was typically off by a factor of 2.6, either way. The ground state's own program gives the stresses. Our own scripts fit the elastic constants to them, and apply the published formulas."}, "structure": {"cell": {"a": 6.059}, "sites": [["Zr", "4a", 0, 0, 0], ["Co", "4c", 0.25, 0.25, 0.25], ["Sb", "4b", 0.5, 0.5, 0.5]], "relaxed_in": "vdW-DF3-opt2", "starting_structure": "a calculated one from the Open Quantum Materials Database"}, "values": {"longitudinal_sound_speed_of_a_polycrystal_in_km/s": 5.54, "shear_sound_speed_of_a_polycrystal_in_km/s": 3.14, "Debye_mean_of_the_sound_speeds_in_km/s": 3.48, "highest_sound_speed_in_any_direction_in_km/s": 5.85, "lowest_sound_speed_in_any_direction_in_km/s": 2.9, "acoustic_impedance_of_a_polycrystal_in_MRayl": 45.0, "Debye_temperature_from_the_elastic_constants_in_K": 392, "least_lattice_thermal_conductivity_at_300_K_by_Cahill's_model_in_W/(m_K)": 0.84, "lattice_thermal_conductivity_at_300_K_by_Slack's_formula_in_W/(m_K)": 30.2}, "notes_on_the_results": {"notes": ["Sound, from the elastic constants by VASP's vdW-DF3-opt2: in a polycrystal 5.54 km/s lengthwise and 3.14 in shear, from a bulk modulus of 142 GPa, a shear modulus of 80.3 GPa and a density of 8.12 g/cm³. Its acoustic impedance is 45.0 MRayl.", "The three waves' speeds in km/s are 5.85, 2.90 and 2.90 along a. Over all directions they range from 2.90 to 5.85.", "Debye temperature: 392 K, from a mean speed of 3.48 km/s, which is over the single crystal's directions and weights the slowest waves most.", "Cahill's model gives 0.84 W/(m K) at 300 K for the conductivity that its lattice would have as a glass, which is roughly the least that it could have.", "Slack's formula gives 30 W/(m K) at 300 K, for 3 atoms in the primitive cell and a Grüneisen parameter of 1.56, which is only guessed from Poisson's ratio, 0.26. No scattering of phonons was calculated."]}, "run_times": {"this_calculation": ["The learned potential PET-OMat, finite-difference Hessian to precondition DFT's relaxation, 2 runs (3 atoms): 7 to 8 s each on 4 vCPUs (Intel Xeon).", "VASP, vdW-DF3-opt2 relaxation in a fixed cell for the elastic constants, 2 runs (3 atoms, 7×7×7 k-mesh, 3 steps): 85 to 86 s each on 16 vCPUs (AMD EPYC).", "Together these used 47 vCPU-minutes."]}}